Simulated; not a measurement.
{"property": "capture of carriers at a defect's level", "host": "β-Ga₂O₃", "formula": "Ga2O3", "space_group": "C2/m", "defect": "C on a site of O next to C on a site of O", "symbol": "C_O–C_O", "level": "(0/-1)", "lies_on": "site 3 of O's 3 kinds (3 Ga at a mean 1.87 Å in the crystal) and site 3 of O's 3 kinds (3 Ga at a mean 1.87 Å in the crystal)", "series": ["Capture at the levels of C_O–C_O in β-Ga₂O₃", "Capture at the (0/-1) level of C_O in β-Ga₂O₃, alone and with a neighbouring defect"], "method": "Every value is calculated by DFT, and not measured, in our plane-wave PAW DFT code. Each is under its method's name: the screened hybrid HSE06; DD-r²SCAN, which is r²SCAN with a share of 1/ε∞ = 0.265 of unscreened exact exchange; the middle-range hybrid HISS; or plain r²SCAN, whose gap is too narrow. The cell has 170 sites, on r²SCAN's lattice, with one mean-value k-point and smooth cutoffs centred on 510 eV (HSE06 and HISS) and 540 eV (DD-r²SCAN and r²SCAN). Each charge's start came from a search of many sites, shapes and spins in r²SCAN and HSE06, on an earlier build. HSE06 relaxed those starts. To find two states that a downhill path joins, one charge's structure is then given the other charge and relaxed. Each method relaxed both states at those spins, and followed each along the line through the minima, with closed shells kept unpolarised. Lower electronic states were searched for at both minima's structures, and not at the other points. The points take a looser SCF tolerance than the default, which moved a test's energy by under 0.2 meV. Where the carrier leaves its orbital on the defect, the difference of the two curves is extended as a straight line. Levels have Kumagai and Oba's correction (Phys. Rev. B 89, 195205), and count from that method's own band edges. The ions beyond the cell are added, as a second vibration that a point charge displaces, to the relaxation energies, Huang–Rhys factors, light, barriers and cross-sections. Cross-sections follow Alkauskas, Yan and Van de Walle (Phys. Rev. B 90, 075202), on each method's anharmonic curves. All take HSE06's electron–phonon coupling with the bands within 26 meV of the edge, uncorrected for the cell's charge, and a point charge's Sommerfeld factor at HSE06's harmonic mean mass. That analysis is by our own code. There is no spin–orbit coupling, dispersion term, vibrational entropy or narrowing of the gap by vibrations.", "lab_check": {"result": "This kind missed most of the marks that were set before it was compared with measurements. Only its levels passed. The figures are HSE06's, mostly for Si, Ge and GaN, and no gate oxide or silicon nitride was checked.", "levels": "Passed in HSE06 and DD-r²SCAN, and missed in the other two. 55 of 57 were found, and missed by 0.13 eV on average (10% of the gap), and by up to 0.67. DD-r²SCAN's missed by 0.13, HISS's by 0.18 and r²SCAN's by 0.28. Differences within a host missed by 0.14 eV, which is 90% of their mean size, though those over 0.2 eV had the right sign in 93% of pairs. The only three in oxides (Ga₂O₃ and ZnO) were all about 0.4 eV too shallow (34 to 71% of their depth). HSE06's gaps of GaN and AlN are 8% too narrow, and the other hybrids' 5 to 16% too wide. Oxides' gaps may be further off.", "relaxation_energies": "Missed. 20 were too large by 0.17 eV on average (53% of the measured mean), as an offset and not a factor, and the other hybrids' were larger still. In GaN about 0.07 eV of that comes from how the measured ones are defined. Changes within a host were good to 28%, and those over 0.1 eV had the right sign in 96% of pairs. Ten phonon energies were 37% too low, largely as they leave out the ions beyond the cell.", "light": "Missed. All 16 energies were too low, by 0.45 eV on average (17%; DD-r²SCAN's missed by 12% and HISS's by 11%) and by up to 1.3 in ZnO, though changes over 0.2 eV within a host all had the right sign. Ten widths in GaN were within 11% on average, but their order was unreliable.", "cross_sections": "Missed badly. 30 of 44 got a value. The 16 that release under three times their relaxation energy were off by a median factor of 10, and by up to 10⁵. The other 14 were off by a median factor of about 6,000, and by up to 10¹⁰ or more, nearly all too low, as were all 7 at attractive centres.", "barriers": "Missed. The cross-sections' own had a value for only 11, which missed by 0.02 eV on average, or as much as their size. Of the 16 classical barriers on the curves, 8 were under 0.1 eV, and the rest were 0.12 to 2.3 eV. So a high barrier or a small cross-section here doesn't show that the real capture is slow."}, "known_error": "A random sample, of 69 levels of 25 defects, was repeated in HSE06 in a cell about twice as large, at one k-point. In gaps over 2 eV the levels moved by 0.3% of the gap on average, the relaxation energies by 1.5% of their mean and the barriers by 5% of theirs. In narrower gaps those were 1.3%, 7% and 27%, the last mostly in a few cases. Cross-sections typically moved under twofold, but at worst by over 10⁵ (in Ge). By the later, fuller set of those repeats, about one in nine distances between the minima, and one in seven Huang–Rhys factors, moved by 10% or more. Searching 26 crossings in all coordinates changed their barriers by about 20% of their mean, and lowered 5 by over 0.1 eV. In a small cell, VASP's HSE06 repeated 172 sums of the two relaxation energies to 0.3% of their mean in the wider gaps, and to 0.5% in the narrower. In one more it ended in another electronic state, and was 55% higher. A barrier that rests on an extended curve is rough. Searching 61 defects again, with three times the random moves, found a lower state at 7 of their 183 stable charges (4%).", "definitions": "Q is the mass-weighted distance along the straight line from the higher charge's minimum (x = 0) to the lower's (x = 1). A charge's relaxation energy is its energy at the other's structure above its own minimum. Its phonon energy is from the cell's curvature along Q about that minimum, and its Huang–Rhys factor counts the phonons in its relaxation. A barrier on the curves is the least classical energy at which the two states meet, with the carrier at its band's edge. Tunnelling or a crossing off the line can make a real activation energy far lower, and a repulsive centre's field adds to it. Marcus's is (released − λ)²/4λ, for the mean relaxation energy λ, where the two are within twofold. A capture is inverted if it releases more than the final charge's relaxation energy. Light's energies are vertical ones, between the level and that band's edge. They're given where they lie in the gap and both charges keep the carrier on the defect, and don't show that it glows. A width is at half height, for a Gaussian. It takes one vibration along the line for all those in the cell, and so is narrower than they would give wherever soft and stiff ones both take part. A cross-section is for direct capture by many phonons alone, into one final structure, and is the coefficient over √(3kT/m), with the density-of-states mass. It leaves out capture through excited or hydrogen-like states, other vibrations, Auger capture and light, so a real one can be far larger. The carrier is taken to be in its band, though many oxides trap holes by themselves. A host's atom between the sites, with an empty site beside it, has sometimes just swung aside by about 1 Å, with its bonds whole. A small v is a vacancy.", "notes_with_values_in_HSE06_unless_they_name_another_method": ["In this host HSE06 traps a hole with no defect, about 0.24 eV from its band's edge. So a defect binds one only by as much as its level is deeper than that.", "Some of these results are doubtful; see the notes after them."], "band_gap_eV": {"HSE06": 4.21, "DD-r²SCAN": 5.54, "HISS": 5.39, "r²SCAN": 3.02}, "level_above_valence_band_eV": {"HSE06": 2.86, "DD-r²SCAN": 3.54, "HISS": 3.43, "r²SCAN": 2.01}, "distance_between_the_minima_u½Å": {"HSE06": 2.29, "DD-r²SCAN": 2.27, "HISS": 2.28, "r²SCAN": 2.24}, "longest_move_of_an_atom_Å": {"HSE06": 0.1, "DD-r²SCAN": 0.09, "HISS": 0.09, "r²SCAN": 0.09}, "part_of_each_relaxation_energy_from_ions_beyond_the_cell_eV": 0.3, "states": [{"charge": 0, "net_spin_μB": 0, "structure_in_HSE06": "One C lies 0.74 Å from a 3-fold site of O, with 1 C at 1.37 Å and 3 Ga at 2.02 to 2.09 Å. One C lies 0.74 Å from a 3-fold site of O, with 1 C at 1.37 Å and 3 Ga at 2.02 to 2.09 Å. Those two atoms are 1.37 Å apart.", "relaxation_energy_eV": {"HSE06": 1.03, "DD-r²SCAN": 1.09, "HISS": 1.12, "r²SCAN": 0.93}, "phonon_energy_meV": {"HSE06": 34, "DD-r²SCAN": 36, "HISS": 36, "r²SCAN": 33}, "Huang_Rhys_factor": {"HSE06": 25.0, "DD-r²SCAN": 26.0, "HISS": 26.0, "r²SCAN": 23.0}}, {"charge": -1, "net_spin_μB": 1, "structure_in_HSE06": "One C lies 0.68 Å from a 3-fold site of O, with 1 C at 1.46 Å and 3 Ga at 1.99 Å. One C lies 0.68 Å from a 3-fold site of O, with 1 C at 1.46 Å and 3 Ga at 1.99 Å. Those two atoms are 1.46 Å apart.", "relaxation_energy_eV": {"HSE06": 1.08, "DD-r²SCAN": 1.13, "HISS": 1.16, "r²SCAN": 1.0}, "phonon_energy_meV": {"HSE06": 36, "DD-r²SCAN": 37, "HISS": 38, "r²SCAN": 34}, "Huang_Rhys_factor": {"HSE06": 26.0, "DD-r²SCAN": 26.0, "HISS": 27.0, "r²SCAN": 24.0}}], "electron_capture": {"reaction": "C_O–C_O(0) + e⁻ → C_O–C_O(-1)", "centre": "neutral", "energy_released_eV": {"HSE06": 1.34, "DD-r²SCAN": 2.01, "HISS": 1.96, "r²SCAN": 1.01}, "barrier_on_the_curves_eV": {"HSE06": 0.02, "r²SCAN": 0.0}, "Marcus's_barrier_eV": {"HSE06": 0.02, "DD-r²SCAN": 0.18, "HISS": 0.15, "r²SCAN": 0.0}, "emitted_light_eV": {"HSE06": 0.27, "DD-r²SCAN": 0.87, "HISS": 0.8}, "its_width_at_0_K_eV": {"DD-r²SCAN": 0.55, "HISS": 0.56}, "absorbed_light_that_frees_the_carrier_eV": {"HSE06": 2.37, "DD-r²SCAN": 3.09, "HISS": 3.08, "r²SCAN": 1.94}, "doubts_on_the_cross_section": "The coupling along the line is very weak, as it is where symmetry forbids it, so other vibrations, or a band just past the edge, may carry the capture.", "direct_multiphonon_cross_section_at_300_K_cm²": {"HSE06": 8.3e-18, "DD-r²SCAN": 2.1e-19, "HISS": 4.5e-19, "r²SCAN": 1.1e-17}, "its_range_among_the_hybrids_in_decades": 1.6, "in_HSE06": {"coupling_eV_per_u½Å": 0.0014, "coupling_taken_at": "C_O–C_O(-1)", "Sommerfeld_factor_at_300_K": 1.0, "coefficient_at_300_K_cm³_per_s": 1.9e-10, "cross_section_cm²": {"150 K": 1.1e-17, "450 K": 6.8e-18}, "its_activation_energy_near_300_K_eV": -0.01}}, "hole_capture": {"reaction": "C_O–C_O(-1) + h⁺ → C_O–C_O(0)", "centre": "attractive", "energy_released_eV": {"HSE06": 2.86, "DD-r²SCAN": 3.54, "HISS": 3.43, "r²SCAN": 2.01}, "barrier_rests_on_an_extended_curve_in": "DD-r²SCAN, HISS and r²SCAN", "Marcus's_barrier_eV": {"HSE06": 0.78, "DD-r²SCAN": 1.33, "HISS": 1.15, "r²SCAN": 0.29}, "emitted_light_eV": {"HSE06": 1.83, "DD-r²SCAN": 2.45, "HISS": 2.31, "r²SCAN": 1.08}, "its_width_at_0_K_eV": {"HSE06": 0.51, "DD-r²SCAN": 0.53, "HISS": 0.54, "r²SCAN": 0.48}, "absorbed_light_that_frees_the_carrier_eV": {"HSE06": 3.94, "DD-r²SCAN": 4.67, "HISS": 4.6, "r²SCAN": 3.01}, "doubts_on_the_cross_section": "An attractive centre often captures much faster through its hydrogen-like states.", "direct_multiphonon_cross_section_at_300_K_cm²": {"HSE06": 2.1e-21, "DD-r²SCAN": "under 1e-24", "HISS": 1.2e-24, "r²SCAN": 8.8e-17}, "in_HSE06": {"coupling_eV_per_u½Å": 0.02, "coupling_taken_at": "C_O–C_O(0)", "Sommerfeld_factor_at_300_K": 28.0, "coefficient_at_300_K_cm³_per_s": 1.3e-14, "cross_section_cm²": {"150 K": 3.2e-22, "450 K": 2.3e-20}, "its_activation_energy_near_300_K_eV": 0.13}}, "agreement_between_methods": {"the_level_lies": {"in the gap's upper half": "HSE06, DD-r²SCAN, HISS and r²SCAN"}, "the_lower_barrier_on_the_curves_is": {"the electron's": "HSE06, DD-r²SCAN, HISS and r²SCAN"}, "the_electron's_capture_is": {"inverted": "HSE06, DD-r²SCAN, HISS and r²SCAN"}, "the_hole's_capture_is": {"inverted": "HSE06, DD-r²SCAN, HISS and r²SCAN"}, "range_of_λ_among_the_hybrids_as_percent_of_its_mean": 8}, "atoms_in_HSE06": {"orbital_that_takes_the_carrier": "By Löwdin's projections at x = 0.5 and one k-point, which can make like atoms differ, it has 26% on C2 (mostly p), 26% on C1 (mostly p), 7% on Ga5 (mostly p), 7% on Ga6 (mostly p), 7% on Ga3 (mostly p) and 7% on Ga4 (mostly p), and 1% on the half of the atoms that is furthest from the defect.", "bonds_and_near_distances_that_change_most_Å_from_0_to_-1": ["Ga6–C2 2.094 → 1.990", "Ga5–C1 2.094 → 1.990", "Ga3–C2 2.091 → 1.989", "Ga4–C1 2.091 → 1.989", "C1–C2 1.366 → 1.463", "Ga1–O1 2.198 → 2.246"], "columns": "atom | place at x = 0, in Å from the defect's middle | move to x = 1, in Å | moments at x = 0 and 1, in μB | Bader charges likewise", "nearest_atoms": ["C1 | 0.26 0.00 -0.63 | -0.03 0.00 -0.06 | 0.00 0.24 | -0.90 -1.05", "C2 | -0.26 0.00 0.63 | 0.03 0.00 0.06 | 0.00 0.24 | -0.90 -1.05", "Ga1 | 2.24 0.00 -1.02 | -0.05 0.00 -0.02 | 0.00 0.02 | 1.88 1.84", "Ga2 | -2.24 0.00 1.02 | 0.05 0.00 0.02 | 0.00 0.02 | 1.88 1.84", "Ga3 | 0.80 1.49 1.65 | -0.08 0.00 -0.04 | 0.00 0.08 | 1.83 1.78", "Ga4 | -0.80 -1.49 -1.65 | 0.08 0.00 0.04 | 0.00 0.08 | 1.83 1.78", "Ga5 | -0.80 1.50 -1.65 | 0.09 0.00 0.04 | 0.00 0.08 | 1.83 1.79", "Ga6 | 0.80 -1.50 1.66 | -0.09 0.00 -0.04 | 0.00 0.08 | 1.83 1.79", "O1 | 2.16 -1.65 0.43 | -0.02 -0.05 0.01 | 0.00 0.01 | -1.34 -1.35"]}, "curves_in_HSE06": {"columns": "x | Q in u½Å | the cell's energy in eV above its own minimum, of C_O–C_O(0) | of C_O–C_O(-1). Brackets mark a point that the curve leaves out, as one charge's electrons are changing their state there or before it, and a dash one that wasn't obtained.", "points": ["-1.91 | -4.38 | 2.589 | –", "-1.39 | -3.19 | 1.395 | –", "-0.91 | -2.08 | 0.597 | (2.669)", "-0.44 | -1.00 | 0.139 | 1.593", "0.00 | 0.00 | 0.000 | 0.781", "0.25 | 0.57 | 0.046 | 0.442", "0.50 | 1.14 | 0.184 | 0.197", "0.75 | 1.72 | 0.413 | 0.050", "1.00 | 2.29 | 0.732 | 0.000", "1.42 | 3.25 | 1.470 | 0.142", "1.86 | 4.27 | 2.503 | 0.601", "2.32 | 5.30 | (3.634) | 1.397", "2.80 | 6.41 | – | 2.459"]}, "host_crystal": {"primitive_cell_Å": ["0.0000 3.0398 0.0000", "-1.3888 0.0000 5.6410", "6.1283 -1.5199 0.0022"], "supercell_matrix": [[-2, -2, -1], [-4, 1, 0], [1, -1, -2]], "nearest_image_Å": 12.6, "means_over_directions_in_r²SCAN": {"optical_permittivity": 3.78, "static_permittivity": 11.0, "mean_longitudinal_optical_phonon_meV": 80}, "masses_of_one_band_and_valley_in_HSE06": {"electron": {"density_of_states": 0.27, "harmonic_mean": 0.27}, "hole": {"density_of_states": 3.7, "harmonic_mean": 3.6}}}, "notes_on_the_results": {"notes_with_values_in_HSE06_unless_they_name_another_method": ["C_O–C_O(0) is never the lowest charge (a negative U), by at least 0.06 eV: +1 and -1 are equal at 2.93 eV from the valence band's edge, though their lowest states and its own aren't all on one kind of site.", "In the search for starts C_O–C_O(0) had another spin within 0.1 eV, so its spin is undecided.", "In r²SCAN the search's lowest C_O–C_O(0) had a net spin of 2 μB, but that method's values here are at HSE06's spin.", "At the other charge's structure C_O–C_O(0) has a lower electronic state than the one whose values are given: by 0.05 eV in HSE06 (net spin 0 μB), 0.11 eV in DD-r²SCAN (net spin 0 μB), 0.07 eV in HISS (net spin 0 μB) and 0.08 eV in r²SCAN (net spin 0 μB)."]}, "run_times": ["HSE06 relaxation and search for lower electronic states in our DFT code, 3 runs (170 atoms): 23 to 30 s each on one H100.", "HSE06 in our DFT code: both charges' relaxations, the points of both curves, and the searches for lower electronic states (170 atoms): 219 s on one H100.", "HSE06 relaxation of the perfect supercell, and band edges in the primitive cell, in our DFT code (170 atoms): 19 s on one H200.", "HSE06 electron–phonon couplings with the band edges in our DFT code (170 atoms): 159 s on one H100.", "DD-r²SCAN in our DFT code: both charges' relaxations, the points of both curves, and the searches for lower electronic states (170 atoms): 292 s on one H100.", "DD-r²SCAN relaxation of the perfect supercell, and band edges in the primitive cell, in our DFT code (170 atoms): 17 s on one H200.", "HISS in our DFT code: both charges' relaxations, the points of both curves, and the searches for lower electronic states (170 atoms): 285 s on one H100.", "HISS relaxation of the perfect supercell, and band edges in the primitive cell, in our DFT code (170 atoms): 51 s on one H200.", "r²SCAN in our DFT code: both charges' relaxations, the points of both curves, and the searches for lower electronic states (170 atoms): 1,199 s on 32 vCPUs (Intel Xeon 6975P-C).", "r²SCAN relaxation of the perfect supercell, and band edges in the primitive cell, in our DFT code (170 atoms): 20 s on 32 vCPUs (AMD EPYC)."]}